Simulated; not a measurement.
{"formula": "Cs2HfF6", "space_group": "P-3m1", "property": "the optical frequencies, with the atoms that move in each", "method": {"name": "lattice dynamics at Γ, starting from the crystal as relaxed in LDA", "program": "our DFT code", "run_in": "LDA", "as_run": ["Our DFT code calculated the vibrations at Γ by perturbation theory in LDA, for the relaxed crystal."], "in_general": "The harmonic frequencies at the zone centre of the primitive cell are calculated in the ground state's own method and magnetic order, for a metal or an insulator. They leave out the longitudinal shift, anharmonicity and the rest of the zone, so they can't show that a crystal is stable. Against 15 or more crystals' measurements, r²SCAN's and HSE06's highest frequency was typically 2 or 3% off, more if soft. Our DFT code gives the force constants, or VASP the forces on displaced atoms, from which our own scripts take them. The scripts impose the crystal's symmetry and the acoustic sum rule, and find the modes."}, "notes": ["Our DFT code calculated the vibrations at Γ by perturbation theory in LDA, for the relaxed crystal."], "values": {"lowest_optical_vibration_at_Γ_in_cm⁻¹": 65, "highest_vibration_at_Γ_without_the_longitudinal_shift_in_cm⁻¹": 591}, "structure": {"cell": {"a": 6.185, "c": 4.792}, "sites": [["Cs", "2d", "1/3", "2/3", 0.2987], ["Hf", "1a", 0, 0, 0], ["F", "6i", 0.1549, 0.8451, 0.7717]], "relaxed_in": "LDA", "starting_structure": "a measured one from the Crystallography Open Database"}, "notes_on_the_results": {"notes": ["Optical vibrations at Γ in cm⁻¹, each with the element that has the largest share of its kinetic energy: 65 (100% Cs), 72 (×2, 64% Cs), 77 (100% F), 78 (52% Cs), 86 (×2, 64% F), 89 (×2, 52% Cs), 136 (×2, 100% F), 151 (77% F), 153 (100% F), 190 (×2, 72% F), 229 (×2, 100% F), 242 (100% F), 476 (86% F), 481 (×2, 84% F), 490 (×2, 100% F), 591 (100% F). In a polar crystal these are the transverse frequencies.", "Each element's frequency in cm⁻¹, if one of its atoms moved in every primitive cell, all in step, with the other atoms held, as a root mean square over sites and directions: Cs 68, Hf 212 and F 310. The root mean square of all the frequencies at Γ, with the three acoustic ones as zero, is 265 cm⁻¹."]}, "run_times": {"this_calculation": ["Our DFT code, LDA DFPT Γ-point phonons with their ground state (9 atoms, 80 k-points): 28 s on 4 vCPUs (AMD EPYC)."]}}